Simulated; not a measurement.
{"formula": "MnRhPdGe", "space_group": "I-4m2", "property": "Bader charges", "method": {"name": "r²SCAN, with Bader's analysis of the density", "program": "our DFT code", "known_error": "In our tests on over 100 crystals, our DFT code's and VASP's mean charges of an element differed by 0.01 e in the median, and by about 0.3 e at most, in perchlorates, where our DFT code's match a calculation with all the electrons."}, "notes": ["A Bader charge is not an oxidation state: in a salt it's usually smaller, and in an alloy it also counts how the atoms share the space.", "Our own script averages the atoms' charges, and gives any maximum of the density on a bond between two like atoms of a non-metal or metalloid to those atoms.", "Electrons between the atoms, as in an electride, count as an atom's unless the density has a maximum there.", "The remaining notes are on the crystal's structure and ground state.", "r²SCAN can give a metal moments that are too large, or that the real one lacks, and can choose the wrong order."], "caution": "The crystal's structure or ground state is in some doubt; see the notes after the results.", "structure": {"cell": {"a": 4.46, "c": 5.732}, "sites": [["Mn", "2a", 0, 0, 0], ["Rh", "2c", 0, 0.5, 0.25], ["Pd", "2d", 0, 0.5, 0.75], ["Ge", "2b", 0, 0, 0.5]], "relaxed_in": "r²SCAN", "starting_structure": "a calculated one from the Alexandria database"}, "values": {"mean_charges_e": {"Mn": 0.91, "Rh": -0.63, "Pd": -0.51, "Ge": 0.23}, "mean_basin_volumes_Å3": {"Mn": 10.3, "Rh": 16.8, "Pd": 16.1, "Ge": 13.8}}, "ground_state": {"method": "r²SCAN", "program": "our DFT code", "energy_above_hull_meV_per_atom": 95, "magnetic_order": "antiferromagnetic"}, "notes_on_the_results": {"notes": ["The remaining notes are on the crystal's structure and ground state.", "The crystal's relaxation began in space group F-43m with 4 atoms in the primitive cell, and didn't keep that symmetry.", "Against the structure on which the magnetic orders were first compared, the lowest one's relaxation strains the crystal by up to 6.4%."]}, "run_times": {"this_property": ["Our DFT code, r²SCAN single point with Bader charges (16 atoms, 1,024 k-points, spin-polarised): 69 s on 16 vCPUs (AMD EPYC)."]}}